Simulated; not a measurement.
{"formula": "SnO2", "space_group": "P4_2/mnm", "property": "point defect", "of": {"defect": "Pd on Sn's site"}, "method": {"name": "HSE06 supercell at one k-point, with the atoms relaxed from where r²SCAN left them after a search in PBEsol, and corrected for its size, with r²SCAN's changes of energy in a larger supercell of 144 atoms", "program": "VASP 6.6.1, with our DFT code for the band gap and the permittivities, and pydefect 0.10.1 for the correction", "known_error": "Twelve levels of V to Ni in five semiconductors, none an oxide or halide, lay 0.2 eV too near the valence band on average and up to 0.75; those tests had no larger supercell, no relaxation in the hybrid and no 4d or 5d guest. This method failed a later check on impurities of many sorts, though it would have passed without the cases in Ge. It missed 11 of 52 measured levels, and we allowed at most a fifth. With each missed one put at a band edge, it was off by 17% of the gap on average, and a guess of mid-gap by 24%. That leaves out 54 more, which it hadn't settled or hadn't been run for. Of the 33 in hosts other than Ge it missed 2, and was off by 9%, against that guess's 24%."}, "notes": ["Charges from +2 to −4 were calculated, in a supercell of 72 atoms whose images lie 9.5 Å apart. There, at one mean-value k-point, away from Γ, VASP relaxed 29 defect structures with PBEsol, and then, with r²SCAN, the best at each charge that the defect held. A relaxation stops, often at its first step in the second functional, once it is predicted to gain under 4 meV more in the first or 8 meV in the second, and that gain is counted. One that runs out of steps may have up to 50 meV left. The size correction (after Kumagai and Oba) uses a static permittivity of 9.6 to 11.9 by axis.", "Each charge's spin was chosen at a k-point that splits degenerate levels, and in PBEsol unless another came close there, so a higher one may be the true one. Only the nearest neighbours are listed, so longer bonds may be left out.", "The remaining notes are on the crystal's structure and ground state.", "The gap of an oxide of Zn, Cd, In or tetravalent Sn in r²SCAN is often half the real one."], "caution": "Some of these results are doubtful; see the notes after them.", "values": {"host_band_gap_eV": 2.84, "stable_charges": [1, 0, -1], "further_charges_may_be_stable": true, "transition_levels": [{"charges": "+1/0", "above_valence_band_eV": 0.19, "below_conduction_band_eV": 2.65}, {"charges": "0/-1", "above_valence_band_eV": 2.84, "below_conduction_band_eV": 0.0}], "capture_of_a_carrier": {"charge_before": 1, "captures": "electron", "zero_phonon_line_eV": 2.65, "relaxation_energy_eV": 0.79, "mean_phonon_energy_meV": 77, "huang_rhys_factor": 10.3, "classical_barrier_to_nonradiative_capture_eV": 1.11, "emission_peak_if_radiative_eV": 1.87, "emission_width_at_300_K_eV": 0.61}}, "structure": {"cell": {"a": 4.76, "c": 3.201}, "sites": [["Sn", "2a", 0, 0, 0], ["O", "4f", 0.3059, 0.3059, 0]], "relaxed_in": "r²SCAN", "starting_structure": "a measured one from the Crystallography Open Database"}, "ground_state": {"method": "r²SCAN", "program": "our DFT code", "energy_above_hull_meV_per_atom": 0, "magnetic_order": "none"}, "notes_on_the_results": {"notes": ["VASP then relaxed the perfect cell and six of the defect's structures in HSE06, on the same lattice. The perfect cell's atoms hardly moved. The valence-band top is the perfect cell's highest level, moved by r²SCAN's step from its k-point to the true top, and the gap of 2.8 eV is HSE06's by our DFT code. These values leave out spin–orbit coupling, which hardly changes the ground state's gap.", "With r²SCAN, VASP also relaxed the states that are stable or nearly so in a larger supercell, of 144 atoms whose images lie 13.5 Å apart, and corrected them likewise. That changed their energies by 0.00 eV at +1, +0.01 eV at 0 and +0.06 eV at −1. HSE06 wasn't run in that cell, and its energies at those charges are given the same changes.", "As the Fermi level rises through the gap, the defect's charge goes from +1 to 0, then −1. (+1/0) lies 0.19 eV above the valence-band top and 2.65 eV below the conduction-band bottom. (0/−1) lies 2.84 eV above the valence-band top and 0.00 eV below the conduction-band bottom.", "Counting from the valence-band top, the study from r²SCAN's energies, in the same gap, has (+1/0) at 0.74 eV.", "At a charge of −1, with one unpaired electron and 66% of the atoms' spin on one Pd, it has 6 O at 2.03 to 2.19 Å, where Sn had 6 O at 2.06 Å. At a charge of 0, it has 6 O at 2.01 Å, where Sn had 6 O at 2.06 Å. At a charge of +1, with one unpaired electron and 87% of the atoms' spin on two O and one Pd, it has 6 O at 1.92 to 2.00 Å, where Sn had 6 O at 2.06 Å.", "At a charge of +2 it can rearrange, but the best such structure that was found misses being stable by 0.44 eV where it comes nearest: it has 6 O at 1.93 to 2.01 Å, where Sn had 6 O at 2.06 Å, and one O atom has moved 1.0 Å off its site, and two O have formed a bond of 1.45 Å.", "The defect's own relaxation in HSE06 gained 0.05 eV at +2, 0.08 eV at +1, 0.01 eV at 0, 0.01 eV at −1 and 0.01 eV at −2.", "At a charge of +1 the defect can capture an electron from the conduction-band bottom, which frees 2.65 eV. The atoms then move, by 1.2 amu^½ Å in mass-weighted distance, and give 0.79 eV to phonons, so the emission peaks at 1.87 eV. Of that relaxation, 0.31 eV is the correction for the cell's size, mostly for the ions' polarisation beyond it. The motion and its forces are only those within the cell. By the forces that set off that motion, the phonons' mean energy is 77 meV, and so the Huang–Rhys factor is 10. That makes the band 0.58 eV wide at half its height in the cold, and 0.61 eV at 300 K. The two states' parabolas cross 1.1 eV up, which is the classical barrier to capture without light. Any error in HSE06's gap passes into these energies. Stiff modes rule the phonons' mean energy, so the Huang–Rhys factor is a lower bound. This isn't the light of a transition within Pd's own d or f shells, which wasn't calculated. In our one test, HSE06 put the emission of C in GaN 0.6 eV too low.", "Where Pd has a partly filled d or f shell, its levels are less sure, since its starting structures and spins come from semilocal functionals, and a hybrid too can misplace such a shell. At a charge of +2 a state with two unpaired electrons lay lowest in PBEsol, but had some of its charge in a band. So the one that was kept, with no unpaired electrons, may be an excited state, and that charge more stable than it seems.", "These further numbers aren't settled. Another state at a charge of +2 isn't counted, since a carrier is held only weakly or loosely, and a distortion that wasn't calculated might trap it. If it is counted, then by HSE06's own states, at +2, +1, 0, −1 and −2, the uncounted state at a charge of +2 misses being stable by 0.31 eV. The energy of so spread a hole depends on the cell. At its one k-point, the perfect crystal's highest filled level lies 0.15 eV below the valence-band top, and the hole gains up to 0.15 eV by exchange with itself.", "The level (0/−1) lies so near the conduction-band bottom that the charge −1 may not be stable. HSE06 often makes so wide a gap too narrow, by a few tenths of an eV or, in the widest, by over 2 eV, so levels may lie further from one edge or both than is given, and one just inside the true gap may be missed.", "The functionals r²SCAN, HSE06 and DD-RSH-CAM agree that this defect can turn positive (a donor level), but not on whether it can also turn negative (an acceptor level): in r²SCAN it is stable at a charge of +1 and 0; in HSE06 at +1, 0 and −1; in DD-RSH-CAM at +2, +1, 0, −1 and −2. A level counts here however deep it is, and needn't dope the crystal. In HSE06 a state at a disputed charge isn't counted, so that difference may not be real. Further charges may be stable in r²SCAN and HSE06. Of the levels that can be compared, (+1/0) differs most: r²SCAN, HSE06 and DD-RSH-CAM put it 26%, 7% and 36% of the way up their gaps, and differ by 29% of the gap. These results aren't independent: each hybrid starts from r²SCAN's structures and spins and tries no other charge, and r²SCAN takes HSE06's band edges.", "Across a series of dopants on Sn's site in this crystal, r²SCAN, HSE06 and DD-RSH-CAM only partly agree on the trend of the levels that all three give as values. Among 12 dopants, 15 pairs of those levels have the same charges and lie at least 5% of the gap apart in some functional, and all three put 10 of these pairs in the same order. That leaves out any level that one of them doesn't settle, on which they may agree less. On whether a dopant can turn positive, negative, both or neither anywhere in the gap, they agree for 8 of the 12 whose stable charges all three give."]}, "run_times": {"this_property": ["Our DFT code, r²SCAN single point (6 atoms, 175 k-points): 2 s on 4 vCPUs (AMD EPYC).", "Our DFT code, HSE06 single point (6 atoms, 175 k-points): 9 s on 16 vCPUs (AMD EPYC).", "Our DFT code, r²SCAN single point with band energies (6 atoms, 250 k-points, bands at 4 k-points): 5 s on 4 vCPUs (AMD EPYC).", "Our DFT code, r²SCAN DFPT Γ-point phonons, permittivity and Born charges with their ground state (6 atoms, 192 k-points, further k-points of its own for the field's response): 4 s on one H100 GPU.", "pydefect, finite-size charge corrections, 36 runs: 2 to 3 s each on 4 vCPUs, summing to 92 s.", "Its runs, timed or not, include those on the perfect crystal, and the semilocal search for the defect's structures."]}}